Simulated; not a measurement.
{"material": "amorphous Ge₁₆S₈₄", "family": "infrared chalcogenide glasses", "design": {"base": "S", "second": "Ge", "second_percent": 16, "third": null, "third_percent": 0, "fourth": null, "fourth_percent": 0}, "nominal_atomic_percent": {"Ge": 16.0, "S": 84.0}, "method": "One cell of this glass, which learned potentials quenched from the melt and DFT then relaxed. One cell's values scatter about the glass's. The melts were cooled under a load, which was chosen to bring six trial glasses near their measured densities. So fast a quench leaves more disorder than a real glass has, and the composition may really crystallise or unmix. VASP then calculated the cells in r²SCAN+rVV10 at one k-point, without spin. A cell counts as relaxed if no force is over 0.15 eV/Å. A learned potential proposes how the ions follow a strain or a field, and directions in which it slides are pinned. That can leave one cell's modulus a fifth too high. The moduli are Voigt's averages, an upper bound. Neighbours are counted within 0.4 Å of the sum of their covalent radii but not across four-membered rings, and their means are over the atoms. The mean bond length averages each kind of bond's median. The formation energy is from the elements' crystals and molecules, whose runs had their own cutoff and k-meshes, with no correction. The electrons' responses are plain r²SCAN's. The spectrum is of independent electrons on a finer mesh, with the empty bands raised by HSE06's shift. Tauc's line is fitted where α is 100,000 to 400,000 per cm. The index is at 1550 nm, from that spectrum alone. The index leaves out the defects' absorption, below the Tauc gap or under 0.25 eV in r²SCAN. A nearly gapless cell's index can be a fifth from the others'.", "check_against_measurements": {"summary": "Against measurements on chalcogenide films and glasses, this method's mean error, and its root-mean-square error in a change, were: density 3% low and 4% (32 cases, and 1 with no value); Young's modulus 14% low and 20% (32 cases); index 7% high and 11% (18 cases); dielectric constant κ 4% high and 24% (8 cases, and 2 with no value); Tauc gap 22% low and 29% (27 cases). Over amorphous materials of all sorts, they were 1% high and 2% for 50 bond lengths, and 1% high and 13% for 53 coordination numbers. Between like materials the Tauc gap did no better than predicting no change. There were too few cases to judge dielectric constant κ. No formation energy or thermal conductivity was compared.", "properties": {"density": {"bar": "met", "least_change_taken_as_resolved": "10%"}, "Young's modulus": {"bar": "missed, with an error in a change of 20%, against a bar of 13% and 44% for predicting no change", "least_change_taken_as_resolved": "22%"}, "refractive index": {"bar": "missed, with an error in a change of 11%, against a bar of 3.5% and 22% for predicting no change", "least_change_taken_as_resolved": "13%"}, "mean bond length": {"bar": "missed, with an error in a change of 2.7% among films, against a bar of 2% and 22% for predicting no change", "least_change_taken_as_resolved": "4%"}, "mean coordination number": {"bar": "missed, with an error in a change of 13% (15% among films), against a bar of 10% and 69% for predicting no change", "least_change_taken_as_resolved": "17%"}}, "failed": {"Tauc gap, between like materials": "an error in a change of 29%, against a bar of 9% and 24% for predicting no change"}}, "atoms_in_the_cell": {"Ge": 16, "S": 84}, "density_g_per_cm3": 2.303, "mean_coordination": 2.32, "mean_bond_length_angstrom": 2.157, "formation_energy_ev_per_atom": -0.106, "failures": ["It gave no elastic constants. They came out unstable, which this method's noise can cause."], "structure_from_the_learned_potential": {"cubic_cell_side_angstrom": 14.182, "positions_angstrom": {"Ge": [[13.609, 13.183, 0.011], [6.243, 1.069, 2.34], [7.527, 4.579, 7.107], [13.163, 12.851, 2.855], [2.065, 10.819, 5.832], [5.95, 12.828, 0.155], [0.805, 14.011, 11.36], [5.445, 8.07, 1.864], [0.708, 4.391, 6.503], [0.913, 2.073, 8.915], [10.227, 7.42, 3.213], [7.183, 6.59, 4.495], [1.526, 7.562, 5.989], [5.679, 9.637, 13.109], [0.988, 12.898, 8.218], [8.95, 3.541, 9.455]], "S": [[0.816, 12.072, 10.27], [2.228, 3.016, 7.399], [5.765, 0.968, 11.185], [5.02, 9.268, 3.721], [1.909, 10.264, 3.652], [0.576, 8.193, 10.492], [2.28, 1.224, 10.454], [11.711, 4.02, 0.172], [12.676, 0.376, 1.488], [9.39, 0.223, 2.998], [4.279, 7.907, 12.867], [8.974, 13.46, 9.178], [4.725, 3.923, 12.437], [9.722, 0.979, 4.885], [3.218, 13.028, 7.924], [12.868, 0.563, 11.581], [0.631, 13.516, 4.219], [13.28, 8.972, 9.31], [6.136, 13.368, 3.535], [3.565, 7.899, 0.616], [13.876, 0.512, 7.915], [5.98, 6.076, 2.687], [3.493, 12.541, 5.946], [11.413, 6.806, 10.944], [4.983, 0.591, 0.552], [13.002, 8.51, 13.381], [7.562, 0.883, 12.361], [6.423, 4.486, 13.525], [8.212, 4.668, 4.983], [3.669, 2.097, 4.309], [7.151, 9.934, 11.456], [5.81, 10.118, 8.498], [6.925, 12.133, 2.096], [1.113, 4.887, 4.352], [9.008, 5.547, 8.459], [13.828, 11.393, 1.282], [8.425, 8.392, 4.097], [7.432, 2.59, 8.076], [13.765, 3.549, 10.032], [10.213, 0.616, 8.238], [5.477, 2.936, 10.811], [10.725, 2.134, 9.51], [11.477, 6.387, 4.773], [10.857, 5.874, 0.217], [12.264, 8.025, 5.716], [11.792, 1.1, 4.982], [14.006, 8.479, 4.76], [6.067, 7.222, 6.349], [13.453, 4.088, 1.269], [0.684, 5.03, 0.133], [5.463, 5.401, 7.081], [12.729, 3.77, 6.655], [7.033, 8.965, 0.567], [12.274, 12.956, 12.417], [8.404, 1.589, 1.851], [1.338, 3.644, 12.903], [11.393, 9.578, 12.738], [2.865, 9.054, 6.934], [7.678, 5.379, 12.203], [11.933, 7.411, 9.062], [8.95, 9.384, 7.837], [2.169, 1.853, 2.902], [0.136, 11.418, 6.797], [7.314, 10.45, 7.128], [1.984, 14.011, 2.735], [9.439, 5.922, 1.705], [6.177, 11.228, 10.166], [7.594, 13.092, 12.748], [0.429, 9.171, 12.298], [5.331, 2.827, 3.356], [10.499, 10.825, 2.662], [4.416, 11.421, 13.535], [11.41, 9.055, 2.188], [1.462, 13.716, 13.443], [0.843, 6.283, 7.659], [8.999, 3.884, 11.683], [2.676, 6.207, 4.617], [12.372, 3.043, 4.738], [11.59, 11.78, 4.108], [10.162, 11.87, 9.759], [1.059, 4.53, 11.078], [10.433, 10.789, 8.023], [3.818, 10.809, 3.128], [10.153, 8.14, 11.785]]}}, "structure_relaxed_by_dft": {"cubic_cell_side_angstrom": 14.061, "positions_angstrom": {"Ge": [[13.422, 13.023, 0.04], [6.152, 1.056, 2.338], [7.466, 4.455, 6.994], [12.952, 12.706, 2.902], [2.056, 10.746, 5.78], [5.862, 12.718, 0.114], [0.83, 13.913, 11.333], [5.34, 8.019, 1.795], [0.742, 4.34, 6.471], [0.963, 2.09, 8.901], [10.103, 7.326, 3.275], [7.043, 6.496, 4.416], [1.526, 7.51, 5.925], [5.511, 9.554, 12.896], [1.029, 12.797, 8.196], [8.963, 3.427, 9.295]], "S": [[0.877, 11.967, 10.251], [2.298, 2.997, 7.376], [5.801, 0.985, 11.052], [4.985, 9.245, 3.65], [1.865, 10.162, 3.607], [0.805, 8.327, 10.496], [2.328, 1.257, 10.45], [11.587, 4.108, 0.014], [12.433, 0.322, 1.511], [9.249, 0.195, 3.03], [4.095, 7.819, 12.73], [8.894, 13.298, 9.014], [4.783, 4.029, 12.129], [9.632, 0.96, 4.892], [3.254, 12.888, 7.87], [12.755, 0.558, 11.497], [0.591, 13.384, 4.215], [13.206, 8.854, 9.378], [6.011, 13.223, 3.504], [3.415, 7.895, 0.611], [13.799, 0.535, 7.883], [5.88, 5.998, 2.574], [3.476, 12.477, 5.867], [11.05, 6.861, 10.99], [4.909, 0.611, 0.51], [13.008, 8.315, 13.258], [7.569, 0.87, 12.274], [6.447, 4.54, 13.273], [8.12, 4.588, 4.849], [3.536, 2.1, 4.26], [6.993, 9.802, 11.233], [5.728, 10.07, 8.28], [6.847, 12.022, 2.054], [1.078, 4.85, 4.304], [8.938, 5.456, 8.34], [13.635, 11.239, 1.342], [8.286, 8.328, 4.09], [7.484, 2.424, 7.898], [13.677, 3.583, 9.975], [10.234, 0.508, 8.127], [5.559, 2.934, 10.578], [10.737, 2.018, 9.401], [11.31, 6.302, 4.897], [10.801, 5.977, 0.225], [12.129, 7.946, 5.782], [11.694, 1.086, 4.961], [13.843, 8.384, 4.739], [5.927, 7.088, 6.284], [13.287, 3.949, 1.159], [0.712, 4.966, 0.193], [5.384, 5.25, 7.024], [12.639, 3.735, 6.647], [6.908, 8.908, 0.469], [12.161, 12.796, 12.266], [8.316, 1.56, 1.83], [1.478, 3.733, 12.787], [11.397, 9.456, 13.033], [2.861, 8.992, 6.903], [7.818, 5.37, 12.032], [12.076, 7.186, 9.176], [8.859, 9.202, 7.741], [2.06, 1.846, 2.841], [0.131, 11.325, 6.79], [7.278, 10.317, 6.971], [1.896, 13.876, 2.703], [9.337, 5.917, 1.669], [6.1, 11.169, 9.965], [7.523, 12.95, 12.596], [0.52, 9.259, 12.297], [5.216, 2.823, 3.345], [10.34, 10.686, 2.733], [4.282, 11.359, 13.336], [11.347, 8.947, 2.328], [1.427, 13.61, 13.44], [0.88, 6.239, 7.62], [9.021, 3.761, 11.524], [2.656, 6.148, 4.53], [12.282, 3.028, 4.726], [11.396, 11.675, 4.189], [9.976, 11.679, 9.694], [1.088, 4.621, 10.977], [10.349, 10.573, 8.0], [3.741, 10.747, 3.033], [10.137, 8.55, 11.448]]}}, "run_times": ["melt and quench on a learned NEP in LAMMPS, and an anneal on PET-MAD-S 1.6, 6 runs (100 atoms): 1,136 to 1,209 s each on 4 vCPUs (AMD EPYC).", "r²SCAN+rVV10 relaxation in VASP, 6 runs (100 atoms): 272 to 668 s each on 16 vCPUs (AMD EPYC, Intel Xeon).", "r²SCAN response to a field in VASP, 4 runs (100 atoms): 689 to 2,400 s each on 16 vCPUs (AMD EPYC, Intel Xeon).", "r²SCAN+rVV10 force constants in VASP, 4 runs (100 atoms): 514 to 1,716 s each on 16 vCPUs (AMD EPYC, Intel Xeon).", "r²SCAN+rVV10 elastic constants in VASP, 5 runs (100 atoms): 724 to 1,658 s each on 16 vCPUs (AMD EPYC, Intel Xeon).", "HSE06 levels in VASP, 4 runs (100 atoms): 144 to 184 s each on 16 vCPUs (AMD EPYC, Intel Xeon).", "r²SCAN optical spectrum in VASP, 4 runs (100 atoms): 358 to 495 s each on 16 vCPUs (AMD EPYC, Intel Xeon).", "r²SCAN+rVV10 elastic constants in VASP, with no result: 809 s on 16 vCPUs (Intel Xeon)."]}